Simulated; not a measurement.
{"fragment": "Rh(C2H4)2Cp", "formula": "RhC9H13", "covered_by": "O*, 14 in the cell, or 7.9 a nm²", "abbreviations": {"Cp": "cyclopentadienyl, C5H5"}, "face": "Rh(211)", "about": "Part of a network of reactions for the thermal atomic layer deposition of Rh on itself. The slab was cut from the crystal at rev-vdW-DF2's lattice (a = 3.811 Å), and is 8.4 Å thick, with its lowest 50% of atoms held. It has (111) terraces three atoms wide, between (100) steps. In rev-vdW-DF2's tests of this slab with Cl, CO and an adatom, a finer k-mesh than the energies' moved an energy of adsorption by up to 0.02 eV (1.3%), a wider cell (where the site was the same) by 0.006 eV (0.4%), and more held layers by 0.03 eV (1.7%), where the percentages are of those energies' mean size. The clean slab has no moment in rev-vdW-DF2, but r²SCAN+rVV10 has a magnetic state that is 2 meV an atom lower, which isn't used.", "method": "Plane-wave PAW DFT in our DFT code. rev-vdW-DF2 made the structures and vibrations, from starts that learned potentials proposed, and r²SCAN+rVV10, optB88-vdW and RPBE are single points on those structures. optB88-vdW is close kin to rev-vdW-DF2, so their agreement shows little. RPBE has no dispersion, so it binds large fragments too weakly, to the slab and to each other. A star marks what is adsorbed. Energies are electronic, with no zero-point energy unless they say so. PET-MAD ran with D3 dispersion. The slab is Rh120, with its lowest 60 atoms held, in a cell of 1.78 nm² by 27.5 Å, with a dipole correction. Its k-mesh is 2×2 shifted for structures and 2×2 shifted for energies, which are extrapolated from a Gaussian smearing of 0.2 eV. Each energy had a search for lower electronic states. rev-vdW-DF2's also tested for a magnet, and the other methods have spin only where it found one. In a bond or a structure the slab's atoms are marked (s) and the layer's (l), and z is from the slab's highest atom under the layer alone. Atoms count as bonded within 1.22 times the sum of their covalent radii plus 0.1 Å, and hollows of different stacking aren't told apart. Wavenumbers are with the slab held still, so by the reduced mass the stretch of a bond to one of its atoms is too low, by up to about half where that atom is much the lighter. The layer is held still too, so the stretch of a heavy atom's bond to one of its light atoms can be several times too low. The layer's copies are spectators, and whatever the equation names is added to them. Every structure has that same count, which stay whole on the slab but are arranged anew, and its energy is taken against the layer alone, as its own search arranged it, which needn't be the lowest way. What is added can squeeze the spectators into the rest of a small cell, which can cost more than on a wide face at this coverage. Only a metal atom that is added, bare or in a complex, may bond to spectators, and not if one of its ligands is their like. Any other bond to one counts as another species, and so as another step. Whether such a layer would form, or last at a process's temperature, isn't tested here.", "the_layer_alone_in_rev-vdW-DF2": {"copies_by_their_bonds": {"O to 3 Rh": 13, "O to 2 Rh": 1}}, "known_errors": ["Against 9 binding energies of H, O and small molecules on Ru, Rh and Ir, derived from measurements, the mean absolute error was 0.33 eV (29% of the mean size) in rev-vdW-DF2, 0.49 (43%) in r²SCAN+rVV10, 0.33 (29%) in optB88-vdW and 0.29 (25%) in RPBE. In rev-vdW-DF2, all of them were too strong. RPBE's error is mostly that of NH₃ and two alkanes, which it binds too weakly or not at all. In rev-vdW-DF2, 7 differences between them of over 0.2 eV (0.61 on average) were 25% off, and 100% had the right sign. So rev-vdW-DF2 missed our pass mark (0.2 eV and 25%, with differences under 50% off and 85% right in sign). Trends between faces are barely tested. No measured case had a halogen, a precursor or a large ligand, or was on Mo or a compound.", "In all 26 whole reactions that were checked against tabulated enthalpies (of metal halides, carbonyls and RuO₄), all four methods put the way from the gaseous precursor to the film too far uphill, by a mean 1.6 to 1.9 eV a molecule (47% to 57% of the mean size). Their spread doesn't show this error, and how it's shared among the steps is unknown.", "That check is of clean faces. Among spectators only two values were checked, water's binding among O on Ru and CO's barrier to burning among O on Rh (with 0.44 of a layer, against the measured 0.5), and the mean absolute error was 0.18 eV (20% of the mean size) in rev-vdW-DF2, 0.33 (37%) in r²SCAN+rVV10, 0.18 (21%) in optB88-vdW and 0.27 (30%) in RPBE. These are too few for a pass.", "A lower arrangement may exist. A fragment that is no step's reactant has seldom had such a start.", "Of 161 random states and tops on covered faces, a search twice as long from another seed found one lower by over 0.1 eV for 29 (18%), by 1.12 eV at most, and only a higher one for 25. It found one for 1 of the 2 that had none.", "In 14 random cases with no spin in the narrower cells, VASP's r²SCAN+rVV10 gave the saddles' heights over their two ends within 0.008 eV of this program's on average (1.0% of their mean size), and 0.04 eV at worst."], "search": "The learned potential PET-MAD relaxed 112 starts, and then 128 changes to the lowest. The starts brought the free molecule down onto the layer or into a hole in it, or took its poses from the clean face, so a lower form may lie behind a barrier. One more had DFT's state on the clean face, held while the spectators settled. Some were set aside, as it broke up (3 starts); two spectators came within bonding distance (1 start). Another learned potential relaxed the lowest again. DFT relaxed 4 of the proposed structures.", "reaction": "Rh(C2H4)2Cp(g) → Rh(C2H4)2(Cp)*", "its_energy_eV": {"covered": {"rev-vdW-DF2": -1.04, "r²SCAN+rVV10": -1.46, "optB88-vdW": -1.06, "RPBE": 1.84, "range": "3.30 eV, 244% of their mean size (0.42 eV without RPBE)", "signs": "differ, but only by RPBE's"}, "clean": {"rev-vdW-DF2": -2.97, "r²SCAN+rVV10": -3.5, "optB88-vdW": -2.9, "RPBE": -0.26}}, "rise_from_the_clean_face_eV": {"rev-vdW-DF2": 1.93, "r²SCAN+rVV10": 2.04, "optB88-vdW": 1.85, "RPBE": 2.1, "range": "0.25 eV, 13% of their mean size (0.19 eV without RPBE)", "signs": "agree"}, "entrance": "PET-MAD pressed the molecule through the layer onto the slab and lifted it off in several ways, and DFT relaxed only the highest point of the lowest one or two, with the height of its centre held and springs that keep its bonds from stretching far, which can raise it. A point whose layer then moved by over 0.8 Å is passed over, so the easiest way in may be lower. It lay 3.6 Å from the slab, and at -0.51 eV against the free molecule in rev-vdW-DF2. So no clear barrier over the gas was seen, but the potential may hide one further in. The layer moved by up to 0.3 Å in that relaxation, so a point further in may lie higher.", "in_rev-vdW-DF2": {"bonded": "Rh to 5 Rh; C to 1 Rh (×5)", "bonded_on_the_clean_face": "Rh to 5 Rh; C to 1 Rh (×5)", "bonds_to_the_slab_Å": {"Rh1–Rh(s)": [2.8, 2.83, 2.91, 2.98, 2.99], "C5–Rh(s)": [2.11], "C14–Rh(s)": [2.24], "C16–Rh(s)": [2.19], "C20–Rh(s)": [2.23], "C22–Rh(s)": [2.17]}, "own_bonds_Å": {"Rh1–C2": 2.09, "C2–C5": 1.49, "Rh1–C8": 2.17, "Rh1–C11": 2.19, "C8–C11": 1.4, "C14–C16": 1.43, "Rh1–C18": 2.16, "C16–C18": 1.48, "C18–C20": 1.47, "C14–C22": 1.48, "C20–C22": 1.42}, "bader_charge_e": 0.37, "bader_charges_e": {"Rh1": 0.39, "C2": -0.07, "C5": -0.12, "C8": -0.05, "C11": -0.1, "C14": -0.08, "C16": -0.08, "C18": -0.06, "C20": -0.09, "C22": -0.08}, "work_function_eV": {"the_layer_alone": 5.82, "with_it": 5.22}, "wavenumbers_cm-1": "60 93 106 136 148 162 166 182 198 233 244 283 304 328 349 362 399 411 485 574 591 613 683 719 764 769 801 819 855 870 886 916 923 936 946 972 981 994 1001 1008 1042 1052 1057 1089 1214 1223 1235 1251 1270 1306 1354 1355 1376 1381 1397 1469 2816 2895 2903 2982 3015 3027 3052 3090 3102 3103 3108 3118 3126", "to_the_nearest_spectators_Å": ["H12–O(l) 2.32", "H7–O(l) 2.33", "H23–O(l) 2.34"], "structure_Å": "Rh1 0.00 0.00 0.92; C2 1.40 -1.26 1.84; H3 0.90 -1.52 2.79; H4 2.28 -0.64 2.06; C5 1.77 -2.50 1.11; H6 2.69 -2.93 1.56; H7 0.97 -3.25 1.10; C8 0.31 1.36 2.59; H9 -0.60 1.95 2.74; H10 0.68 0.82 3.46; C11 1.21 1.71 1.58; H12 2.26 1.46 1.70; H13 0.98 2.63 1.01; C14 -3.68 -0.51 1.69; H15 -4.73 -0.24 1.76; C16 -2.60 0.30 2.17; H17 -2.74 1.28 2.63; C18 -1.43 -0.56 2.44; H19 -0.94 -0.46 3.41; C20 -1.83 -1.92 2.05; H21 -1.30 -2.80 2.38; C22 -3.20 -1.90 1.64; H23 -3.87 -2.76 1.67; Rh(s) -0.45 1.17 -1.61; Rh(s) 0.13 -1.47 -1.67; Rh(s) 2.01 0.25 -1.00; Rh(s) -2.70 0.58 0.00; Rh(s) -2.01 -1.91 -0.18; Rh(s) 2.44 -2.34 -0.88; O(l) 4.40 0.73 1.20; O(l) 0.10 -5.19 0.15; O(l) -5.40 -2.54 -0.08"}, "doubts": ["Some of these results are doubtful; see the notes after them."], "notes_on_the_results": {"doubts": ["Rh(C2H4)2(Cp)* has a ring that lies on the surface, and holds its Rh by only one carbon, so it's well on the way to splitting.", "In rev-vdW-DF2 2 of 4 starts of Rh(C2H4)2(Cp)* didn't stay as they were. The lowest of those became Rh(C2H4)(Cp)* + C2H4*, 0.45 eV below the given state, which may be short-lived.", "Rh(C2H4)2(Cp)* on the clean face has a ring that lies on the slab, and holds its Rh by only one carbon, so it's well on the way to splitting.", "In rev-vdW-DF2 3 of 4 starts of Rh(C2H4)2(Cp)* on the clean face didn't stay as they were. The lowest of those became Rh(C2H4)* + (Cp)* + C2H4*, 1.59 eV below the given state, which may be short-lived."]}, "run_times": ["a search for a fragment's layers with the learned potential PET-MAD (160 atoms): 5,590 s on 16 vCPUs (Intel Xeon).", "anneals by molecular dynamics, and relaxations with a learned potential, and not DFT (134 atoms): 45 s on one shared H100.", "relaxations with a learned potential, and not DFT, 2 runs (134 to 157 atoms): 1 to 2 s each on one shared H100.", "rev-vdW-DF2 relaxation of a slab in our DFT code, 9 runs (134 to 157 atoms): 206 to 1,117 s each on 16 vCPUs (AMD EPYC, Intel Xeon).", "rev-vdW-DF2 single point on a slab in our DFT code, with a search for lower electronic states, 7 runs (134 to 157 atoms): 84 to 1,333 s each on 16 vCPUs (AMD EPYC, Intel Xeon).", "a search for a fragment's poses with the learned potential PET-MAD (143 atoms): 2,230 s on 16 vCPUs (AMD EPYC).", "a search for a fragment's poses among spectators with the learned potential PET-MAD (157 atoms): 2,822 s on 16 vCPUs (AMD EPYC).", "a search for spectators' places around a held fragment with the learned potential PET-MAD (157 atoms): 300 s on 16 vCPUs (AMD EPYC).", "r²SCAN+rVV10 single point on a slab in our DFT code, with a search for lower electronic states, 4 runs (134 to 157 atoms): 494 to 945 s each on 16 vCPUs (AMD EPYC, Intel Xeon).", "optB88-vdW single point on a slab in our DFT code, with a search for lower electronic states, 4 runs (134 to 157 atoms): 98 to 541 s each on 16 vCPUs (AMD EPYC, Intel Xeon).", "RPBE single point on a slab in our DFT code, with a search for lower electronic states, 4 runs (134 to 157 atoms): 69 to 195 s each on 16 vCPUs (AMD EPYC, Intel Xeon).", "rev-vdW-DF2 force constants of an adsorbate by finite differences in our DFT code, 4 runs (157 atoms): 2,044 to 5,633 s each on 16 vCPUs (AMD EPYC, Intel Xeon).", "rev-vdW-DF2 relaxation with a molecule's height held in our DFT code, with the learned potential PET-MAD choosing the steps, 2 runs (157 atoms): 947 to 1,027 s each on 16 vCPUs (AMD EPYC)."]}